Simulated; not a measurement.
{"step": "MoOF4* + H* → MoOF3* + HF*", "covered_by": "H*, 12 in the cell, or 10.7 a nm²", "face": "Mo(110)", "about": "Part of a network of reactions for the thermal atomic layer deposition of Mo on itself. The slab was cut from the crystal at rev-vdW-DF2's lattice (a = 3.149 Å), and is 6.7 Å thick, with its lowest 50% of atoms held. In rev-vdW-DF2's tests of this slab with Cl, CO and an adatom, a finer k-mesh than the energies' moved an energy of adsorption by up to 0.03 eV (1.5%), a wider cell (where the site was the same) by 0.02 eV (0.8%), and more held layers by 0.02 eV (0.9%), where the percentages are of those energies' mean size. ", "method": "Plane-wave PAW DFT in our DFT code. rev-vdW-DF2 made the structures and vibrations, from starts that learned potentials proposed, and r²SCAN+rVV10, optB88-vdW and RPBE are single points on those structures. optB88-vdW is close kin to rev-vdW-DF2, so their agreement shows little. RPBE has no dispersion, so it binds large fragments too weakly, to the slab and to each other. A star marks what is adsorbed. Energies are electronic, with no zero-point energy unless they say so. PET-MAD ran with D3 dispersion. The slab is Mo64, with its lowest 32 atoms held, in a cell of 1.12 nm² by 22.5 Å, with a dipole correction. Its k-mesh is 2×2 shifted for structures and 3×3 for energies, which are extrapolated from a Gaussian smearing of 0.2 eV. Each energy had a search for lower electronic states. rev-vdW-DF2's also tested for a magnet, and the other methods have spin only where it found one. In a bond or a structure the slab's atoms are marked (s) and the layer's (l), and z is from the slab's highest atom under the layer alone. Atoms count as bonded within 1.22 times the sum of their covalent radii plus 0.1 Å, and hollows of different stacking aren't told apart. Wavenumbers are with the slab held still, so by the reduced mass the stretch of a bond to one of its atoms is too low, by up to about half where that atom is much the lighter. The layer is held still too, so the stretch of a heavy atom's bond to one of its light atoms can be several times too low. The layer's copies are spectators, and whatever the equation names is added to them. Every structure has that same count, which stay whole on the slab but are arranged anew, and its energy is taken against the layer alone, as its own search arranged it, which needn't be the lowest way. What is added can squeeze the spectators into the rest of a small cell, which can cost more than on a wide face at this coverage. Only a metal atom that is added, bare or in a complex, may bond to spectators, and not if one of its ligands is their like. Any other bond to one counts as another species, and so as another step. Whether such a layer would form, or last at a process's temperature, isn't tested here. Each reactant and product is at its lowest found, in a cell of its own with the whole layer. But MoOF4* was sought by landing the free molecule, so a lower form may lie behind a barrier. A path may pass through such a form, and the values still count from the given one.", "the_layer_alone_in_rev-vdW-DF2": {"copies_by_their_bonds": {"H to 3 Mo": 12}}, "search": "The learned potential PET-MAD began 36 scans and 80 guesses with the bonds half made, tried tops in 128 further arrangements of the spectators, and refined the lowest. DFT tried 3 of its lowest paths, and a lower one may exist. Moves between sites, of the spectators too, are taken to be faster than the step.", "known_errors": ["Against 15 barriers of small molecules on Ru, Rh, Ir and NiAl, derived from measurements (three are those of functionals that match molecular beams, one of them RPBE), the mean absolute error was 0.41 eV (46% of the mean size) in rev-vdW-DF2, 0.50 (55%) in r²SCAN+rVV10, 0.35 (39%) in optB88-vdW and 0.16 (18%) in RPBE. On average rev-vdW-DF2 put the 7 from the gas 0.56 eV (77%) too low, the 5 splittings on the surface 0.29 eV (31%) too low and the 3 recombinations 0.28 eV (22%) too high. In rev-vdW-DF2, 29 differences between them of over 0.2 eV (0.87 on average) were 58% off, and 86% had the right sign. So rev-vdW-DF2 missed our pass mark (0.2 eV and 25%, with differences under 50% off and 85% right in sign). RPBE met it. Trends between faces are barely tested. No measured case had a halogen, a precursor or a large ligand, or was on Mo or a silicide.", "In all 26 whole reactions that were checked against tabulated enthalpies (of metal halides, carbonyls and RuO₄), all four methods put the way from the gaseous precursor to the film too far uphill, by a mean 1.6 to 1.9 eV a molecule (47% to 57% of the mean size). Their spread doesn't show this error, and how it's shared among the steps is unknown.", "That check is of clean faces. Among spectators only two values were checked, water's binding among O on Ru and CO's barrier to burning among O on Rh (with 0.44 of a layer, against the measured 0.5), and the mean absolute error was 0.18 eV (20% of the mean size) in rev-vdW-DF2, 0.33 (37%) in r²SCAN+rVV10, 0.18 (21%) in optB88-vdW and 0.27 (30%) in RPBE. These are too few for a pass.", "A lower arrangement may exist. A fragment that is no step's reactant has seldom had such a start.", "Of 161 random states and tops on covered faces, a search twice as long from another seed found one lower by over 0.1 eV for 29 (18%), by 1.12 eV at most, and only a higher one for 25. It found one for 1 of the 2 that had none.", "In 14 random cases with no spin in the narrower cells, VASP's r²SCAN+rVV10 gave the saddles' heights over their two ends within 0.008 eV of this program's on average (1.0% of their mean size), and 0.04 eV at worst."], "outcome": "The top is a saddle that was converged on DFT's forces, with a negative curvature along its mode. DFT relaxations from its two sides gave the structures before and after it. Those could stop at 0.05 eV/Å, so either may be a shelf and no true minimum.", "top_above_the_reactants_eV": {"covered": {"rev-vdW-DF2": 1.68, "r²SCAN+rVV10": 1.77, "optB88-vdW": 1.72, "RPBE": 1.75, "range": "0.09 eV, 5% of their mean size (0.09 eV without RPBE)"}, "clean": {"rev-vdW-DF2": 1.47, "r²SCAN+rVV10": 1.57, "optB88-vdW": 1.52, "RPBE": 1.54}}, "rise_of_the_top_from_the_clean_face_eV": {"rev-vdW-DF2": 0.92, "r²SCAN+rVV10": 0.97, "optB88-vdW": 0.96, "RPBE": 0.96, "range": "0.05 eV, 5% of their mean size (0.05 eV without RPBE)", "signs": "agree"}, "rates": {"about": "By transition-state theory, at kT/h over the highest in free energy of the top and the two sides, with no tunnelling, diffusion or count of equivalent paths. Where two fragments meet, a constant is per site, and is to be multiplied by both coverages. The adsorbate's atoms vibrate harmonically on a rigid slab, with imaginary modes and those under 50 cm⁻¹ raised to that, which understates the entropy of what is loosely bound. They leave out the layer's own vibrations and the entropy of its arrangements. The products apart have no energy here, so no rise to them is counted.", "°C": [200, 300, 400], "forward": {"rev-vdW-DF2_zero_point_change_to_the_top_eV": -0.09, "rev-vdW-DF2_prefactor_over_the_top_at_300_°C_per_s": "1.2e+13", "log10_rate_constant_per_s": {"rev-vdW-DF2": [-3.9, -0.9, 1.3], "r²SCAN+rVV10": [-4.9, -1.7, 0.6], "optB88-vdW": [-4.3, -1.2, 1.0], "RPBE": [-4.6, -1.5, 0.8], "range": [1.0, 0.8, 0.7], "range_without_RPBE": [1.0, 0.8, 0.7]}}}, "in_rev-vdW-DF2": {"apart": {"MoOF4*": "Mo to 4 Mo; F to 1 Mo (×2); O to 3 Mo", "H*": "H to 3 Mo"}, "along_the_path": {"before": {"eV_against_the_top_on_the_structures_mesh": -0.73, "parting_Mo1–F5_Å": 1.89, "forming_F5–H7_Å": 2.47, "bonded": "Mo to 3 Mo; F to 1 Mo (×2); O to 3 Mo; H to 3 Mo"}, "top": {"eV_against_the_top_on_the_structures_mesh": 0.0, "parting_Mo1–F5_Å": 2.12, "forming_F5–H7_Å": 1.27, "bonded": "Mo to 3 Mo; F to 1 Mo (×2); O to 3 Mo; H to 1 Mo"}, "after": {"eV_against_the_top_on_the_structures_mesh": -0.81, "parting_Mo1–F5_Å": 3.81, "forming_F5–H7_Å": 0.96, "bonded": "Mo to 3 Mo; F to 1 Mo; O to 2 Mo"}}, "at_the_top": {"bonds_to_the_slab_Å": {"Mo1–Mo(s)": [2.52, 2.83, 2.96], "F2–Mo(s)": [2.16], "F3–Mo(s)": [2.31], "O6–Mo(s)": [2.01, 2.13, 2.14], "H7–Mo(s)": [2.16]}, "own_bonds_Å": {"Mo1–F2": 2.08, "Mo1–F3": 2.0, "Mo1–F4": 1.86, "Mo1–F5": 2.12, "Mo1–O6": 2.06, "F5–H7": 1.27}, "bader_charge_e": -1.77, "bader_charges_e": {"Mo1": 1.72, "F2": -0.67, "F3": -0.65, "F4": -0.58, "F5": -0.64, "O6": -1.09, "H7": 0.14}, "work_function_eV": {"the_layer_alone": 4.84, "with_it": 5.49}, "wavenumbers_cm-1": "1016i 64 82 118 120 144 189 200 230 281 310 334 381 402 414 460 504 608 635 659 738", "to_the_nearest_spectators_Å": ["H7–H(l) 1.99", "F3–H(l) 2.35", "O6–H(l) 2.71"], "structure_Å": "Mo1 0.00 0.00 2.23; F2 0.29 2.06 2.24; F3 -1.69 -1.07 2.38; F4 1.49 0.19 3.33; F5 0.49 -2.00 2.72; O6 -1.54 0.95 1.23; H7 0.48 -2.40 1.51; Mo(s) 0.90 -0.76 0.00; Mo(s) 0.03 1.87 0.10; Mo(s) -1.89 -0.83 0.10; Mo(s) -2.82 1.84 -0.04; Mo(s) 1.73 -3.32 0.01; H(l) 0.33 -4.33 1.03; H(l) -3.58 -1.78 1.18; H(l) -2.36 3.52 1.06"}}, "doubts": ["Some of these results are doubtful; see the notes after them."], "notes_on_the_results": {"doubts": ["On PET-MAD 55 of 112 starts of MoOF4* on the clean face broke up, so it may split as it lands. Its state is only the lowest that stayed whole.", "On the clean face, past the top the new bond has formed, but the products are still joined. DFT didn't follow the rest of the way, so the barrier may be too low."]}, "run_times": ["a search for a fragment's layers with the learned potential PET-MAD (90 atoms): 822 s on 16 vCPUs (AMD EPYC).", "anneals by molecular dynamics, and relaxations with a learned potential, and not DFT (76 atoms): 95 s on one shared H100.", "relaxations with a learned potential, and not DFT (76 atoms): 1 s on one shared H100.", "rev-vdW-DF2 relaxation of a slab in our DFT code, 4 runs (76 atoms): 32 to 35 s each on 16 vCPUs (AMD EPYC).", "rev-vdW-DF2 single point on a slab in our DFT code, with a search for lower electronic states, 3 runs (76 to 83 atoms): 19 to 1,863 s each on 16 vCPUs (AMD EPYC, Intel Xeon).", "a search for a fragment's poses with the learned potential PET-MAD (70 atoms): 1,180 s on 16 vCPUs (AMD EPYC).", "a search for a step's saddles with the learned potential PET-MAD, 2 runs (71 to 83 atoms): 2,698 to 3,312 s each on 16 vCPUs (AMD EPYC).", "a search for a fragment's poses among spectators with the learned potential PET-MAD (82 atoms): 537 s on 16 vCPUs (Intel Xeon).", "rev-vdW-DF2 search for a saddle and its ends in our DFT code, with the learned potential PET-MAD choosing the steps (83 atoms): 1,483 s on 16 vCPUs (AMD EPYC).", "r²SCAN+rVV10 single point on a slab in our DFT code, with a search for lower electronic states, 2 runs (76 to 83 atoms): 212 to 374 s each on 16 vCPUs (AMD EPYC, Intel Xeon).", "optB88-vdW single point on a slab in our DFT code, with a search for lower electronic states, 2 runs (76 to 83 atoms): 38 to 98 s each on 16 vCPUs (AMD EPYC, Intel Xeon).", "RPBE single point on a slab in our DFT code, with a search for lower electronic states, 2 runs (76 to 83 atoms): 43 to 47 s each on 16 vCPUs (AMD EPYC, Intel Xeon).", "rev-vdW-DF2 force constants of an adsorbate by finite differences in our DFT code, 2 runs (83 atoms): 207 to 428 s each on 16 vCPUs (AMD EPYC, Intel Xeon)."]}